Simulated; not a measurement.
{"formula": "NaLiCr2Se4", "space_group": "Imma", "property": "magnetic ordering temperature, exchange couplings and magnons", "method": {"name": "r²SCAN fit to collinear orders' energies, with a classical Monte Carlo", "program": "The DFT code and UppASD 6.0.2", "known_error": "On insulators in our tests, it came within a quarter of the measured ordering temperature for 8 of 17, and was mostly too high."}, "notes": ["The couplings are from the energies of collinear orders, with the relaxed crystal held. 25 runs were made, in cells of up to 32 atoms. The k-meshes have 32 to 72 points.", "The magnons are from linear spin-wave theory without anisotropy.", "The Curie–Weiss temperature is much rougher than an ordering temperature, and can have the wrong sign where couplings compete.", "A coupling's neighbours are the number of such pairs that an atom of its first site has, on average.", "With the same couplings, quantum spins S would have mean-field and Curie–Weiss temperatures (S + 1)/S times as large as these classical ones.", "For Cr, Mn, Fe and Ni, r²SCAN's couplings are about 1.2 to 2.2 times too strong (judging by Alaei et al., arXiv:2504.15764). Classical spins order too low, which partly hides that in the temperature.", "An element's sites are numbered as they come in the structure.", "The remaining notes are on the crystal's structure and ground state.", "r²SCAN can choose the wrong magnetic order, or give one to a crystal that really has none."], "caution": "The crystal's structure or ground state is in some doubt; see the notes after the results.", "values": {"curie_temperature_K": 167, "mean_field_temperature_K": 292, "curie_weiss_temperature_K": 292, "model_keeps_the_order": true, "magnon_bandwidth_meV": 79, "spin_wave_stiffness_meV_Å2": 71, "exchange_stiffness_pJ_per_m": 1.1, "mean_spins_with_what_they_induce_μB": {"Cr1": 3.0, "Cr2": 3.0}, "chief_couplings": [{"pair": "Cr2–Cr2", "distance_Å": 3.78, "neighbours": 2, "J_meV": 14.5}, {"pair": "Cr2–Cr2", "distance_Å": 6.6, "neighbours": 4, "J_meV": 0.2}, {"pair": "Cr2–Cr2", "distance_Å": 7.56, "neighbours": 2, "J_meV": -2.0}, {"pair": "Cr2–Cr2", "distance_Å": 7.61, "neighbours": 4, "J_meV": -1.6}, {"pair": "Cr2–Cr2", "distance_Å": 7.61, "neighbours": 4, "J_meV": -0.37}, {"pair": "Cr1–Cr2", "distance_Å": 3.8, "neighbours": 4, "J_meV": 14.1}, {"pair": "Cr1–Cr2", "distance_Å": 6.56, "neighbours": 4, "J_meV": 0.37}, {"pair": "Cr1–Cr2", "distance_Å": 6.62, "neighbours": 4, "J_meV": 0.22}, {"pair": "Cr1–Cr1", "distance_Å": 3.83, "neighbours": 2, "J_meV": 13.9}, {"pair": "Cr1–Cr1", "distance_Å": 6.58, "neighbours": 4, "J_meV": 0.31}, {"pair": "Cr1–Cr1", "distance_Å": 7.56, "neighbours": 2, "J_meV": -0.38}, {"pair": "Cr1–Cr1", "distance_Å": 7.61, "neighbours": 4, "J_meV": -2.1}, {"pair": "Cr1–Cr1", "distance_Å": 7.61, "neighbours": 4, "J_meV": -0.19}, {"pair": "Cr1–Cr1", "distance_Å": 7.65, "neighbours": 2, "J_meV": -1.8}]}, "structure": {"cell": {"a": 7.564, "b": 7.655, "c": 10.761}, "sites": [["Na", "4c", 0.25, 0.25, 0.25], ["Li", "4a", 0, 0, 0], ["Cr", "4b", 0, 0, 0.5], ["Cr", "4d", 0.25, 0.25, 0.75], ["Se", "8h", 0, 0.0264, 0.7407], ["Se", "8i", 0.2316, 0.25, 0.5132]], "relaxed_in": "r²SCAN", "starting_structure": "a calculated one from the Alexandria database"}, "ground_state": {"method": "r²SCAN", "program": "dft", "energy_above_hull_meV_per_atom": 32, "magnetic_order": "ferromagnetic"}, "notes_on_the_results": {"notes": ["They are fitted to E = −Σ J e·e over pairs of unit vectors, so a positive J favours parallel spins. There are 15 couplings, out to 7.7 Å, which take in those of longer bonds. Of the couplings, 1 is too small to tell from none, and taken as none. The fit misses the energies by 0.10 meV per spin, where those energies span 59 meV per spin.", "All of one atom's couplings add up to: Cr1 +74.4, Cr2 +76.8 meV.", "In the model this order is stable against every small turn, so no spiral, canting or other order lies lower.", "The remaining notes are on the crystal's structure and ground state.", "Without a U, the gap in r²SCAN of a compound with moments on an open d shell can be several times too narrow."]}, "run_times": {"this_property": ["r²SCAN single point, 23 runs (spin-polarised): from 12 s (16 atoms, 72 k-points) to 55 s (32 atoms, 32 k-points) on 16 vCPUs, summing to 11 min.", "r²SCAN single point, 2 runs (16 atoms, 72 k-points, spin-polarised): 29 to 30 s each on 4 vCPUs (Intel Xeon).", "UppASD, classical Heisenberg Monte Carlo temperature scan with the model's ground state and spin waves (4 spins and 58 couplings per cell, supercells of some thousands of spins): 32 s on 16 vCPUs (AMD EPYC).", "Together these used 3.2 vCPU-hours."]}}